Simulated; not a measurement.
{"formula": "Cs2BaU2Se7", "space_group": "I4/mmm", "property": "Bader charges", "method": {"name": "r²SCAN+rVV10, with Bader's analysis of the density", "program": "our DFT code", "known_error": "In our tests on over 100 crystals, our DFT code's and VASP's mean charges of an element differed by 0.01 e in the median, and by about 0.3 e at most, in perchlorates, where our DFT code's match a calculation with all the electrons."}, "notes": ["Sites are numbered by element in the order of the structure's list, and are given only where an element's atoms differ by 0.05 e or more.", "A Bader charge is not an oxidation state: in a salt it's usually smaller, and in an alloy it also counts how the atoms share the space.", "Our own script averages the atoms' charges, and gives any maximum of the density on a bond between two like atoms of a non-metal or metalloid to those atoms.", "The values leave out spin–orbit coupling.", "The remaining notes are on the crystal's structure and ground state.", "A partly filled 5f shell has several states in r²SCAN, and a calculation can end in one that is up to 0.1 eV per atom above the lowest, with another gap and another ranking of the magnetic orders.", "The ground state's moments on uranium are the spins alone, without the orbital moments that spin–orbit coupling brings. The real moments on uranium, and their order, may be quite different, or they may vanish.", "r²SCAN puts the filled 5f levels of uranium too high and the empty ones too low, so the real gap may be much wider than r²SCAN's.", "With spin–orbit coupling a gap in r²SCAN+rVV10 is usually too narrow, so it needn't be nearer the real one than the gap without.", "r²SCAN+rVV10 can choose the wrong magnetic order, or give one to a crystal that really has none."], "caution": "The crystal's structure or ground state is in some doubt; see the notes after the results.", "structure": {"cell": {"a": 5.45, "c": 28.36}, "sites": [["Cs", "4e", 0, 0, 0.1844], ["Ba", "2a", 0, 0, 0], ["U", "4e", 0, 0, 0.4039], ["Se", "2b", 0, 0, 0.5], ["Se", "4e", 0, 0, 0.3125], ["Se", "8g", 0, 0.5, 0.0861]], "relaxed_in": "r²SCAN+rVV10", "starting_structure": "a calculated one from the Alexandria database"}, "values": {"mean_charges_e": {"Cs": 0.81, "Ba": 1.56, "U": 1.98, "Se": -1.02}, "charges_of_unlike_sites_e": {"Se1": -0.99, "Se2": -0.99, "Se3": -1.04}, "mean_basin_volumes_Å3": {"Cs": 40.3, "Ba": 29.9, "U": 19.3, "Se": 37.7}}, "ground_state": {"method": "r²SCAN+rVV10", "program": "our DFT code", "energy_above_hull_meV_per_atom": 21, "magnetic_order": "antiferromagnetic"}, "notes_on_the_results": {"notes": ["The remaining notes are on the crystal's structure and ground state.", "The ground state's band edges weren't searched for again with spin–orbit coupling, so its gap with that may be too wide."]}, "run_times": {"this_property": ["Our DFT code, r²SCAN+rVV10 single point with Bader charges (24 atoms, 48 k-points, spin-polarised): 2.1 min on 16 vCPUs (Intel Xeon)."]}}